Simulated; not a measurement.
{"series": "Sr on Y's site in different crystals", "what_changes": "the host, in order of its band gap", "about": "These values are gathered from the members' own records, and the series may have further members that aren't given here. A pair of members is compared in the methods that have both. The methods disagree on it if two put it in opposite orders, each by more than any stated margin, and it's otherwise too close to tell if one is within that margin. Signs are counted likewise. A percentage is null where the mean size is within the margin. Agreement between methods doesn't show that they're right.", "quantities": [{"quantity": "the donor level, at which it stops being positive, in eV below the conduction-band bottom", "methods_and_checks": ["Each member is one guest atom in a supercell at one k-point, corrected for the cell's size, and usually by a larger cell in r²SCAN, which in narrow gaps has four. With VASP its structures were searched for in PBEsol and relaxed in r²SCAN, with rVV10 where that is named. The hybrids HSE06 and DD-RSH-CAM, in our DFT code, start mainly from those and from each other's, and r²SCAN's levels are set against HSE06's band edges, so the three aren't independent. Spin–orbit coupling is left out. Where an element has several sites, members may be on different ones. A value that isn't settled is left out, and the members' own records have further doubts. On 104 measured levels r²SCAN was 14% of the gap off on average, which passed our mark. It missed on 3d metals on a site and in Ge. On 105 measured levels HSE06 was 13% of the gap off on average, which passed our mark. It missed on 3d metals on a site, on interstitials and in Ge. On 98 measured levels DD-RSH-CAM was 16% of the gap off on average, which passed our mark. It missed on 3d metals on a site, on interstitials, in Ge, on single acceptors, on interstitial hydrogen and on 3d metals. The tests of the method as it's run here weren't blind: the calculation, and our rules for which values count, were refined after results on those cases had been seen, though nothing was fitted to them. In earlier blind tests against measurement, all three passed our mark on hydrogen and missed it on single donors, and r²SCAN passed it on 3d metals and missed it on single acceptors. A level in the gap is never negative, so the tally of signs says nothing here."], "members": [{"member": "YAl3N4 (Cm)", "note": "It is (+3/0) in HSE06. It isn't settled in r²SCAN. In HSE06 and DD-RSH-CAM a state came from a start with a further trapped hole, which r²SCAN wasn't given. It was also given starting structures that our other runs suggested, which other members may have lacked.", "HSE06": 3.15, "DD-RSH-CAM": 3.15}, {"member": "Y2O3 (Ia-3)", "note": "It is (+1/−1) in HSE06 and DD-RSH-CAM. It isn't settled in r²SCAN.", "HSE06": 4.81, "DD-RSH-CAM": 5.15}, {"member": "Y3Al5O12 (Ia-3d)", "note": "It is (+1/−1) in HSE06. None is counted, though there may be one, in r²SCAN.", "HSE06": 5.42, "DD-RSH-CAM": 6.03}, {"member": "YOF (R-3m)", "note": "It is (+1/−1) in HSE06 and DD-RSH-CAM. It isn't settled in r²SCAN.", "HSE06": 5.33, "DD-RSH-CAM": 5.95}], "agreement": {"margin": 0.05, "DD-RSH-CAM against HSE06": {"on_each_member's_sign": {"agree": 4, "disagree": 0}, "on_each_pair's_order": {"agree": 6, "disagree": 0}, "mean_difference": 0.393, "mean_absolute_difference_as_percent_of_the_mean_size": 8.4, "mean_absolute_difference_in_changes_between_members_as_percent_of_their_mean_size": 29.1}}}, {"quantity": "the acceptor level, at which it turns negative, in eV above the valence-band top", "methods_and_checks": ["Each member is one guest atom in a supercell at one k-point, corrected for the cell's size, and usually by a larger cell in r²SCAN, which in narrow gaps has four. With VASP its structures were searched for in PBEsol and relaxed in r²SCAN, with rVV10 where that is named. The hybrids HSE06 and DD-RSH-CAM, in our DFT code, start mainly from those and from each other's, and r²SCAN's levels are set against HSE06's band edges, so the three aren't independent. Spin–orbit coupling is left out. Where an element has several sites, members may be on different ones. A value that isn't settled is left out, and the members' own records have further doubts. On 104 measured levels r²SCAN was 14% of the gap off on average, which passed our mark. It missed on 3d metals on a site and in Ge. On 105 measured levels HSE06 was 13% of the gap off on average, which passed our mark. It missed on 3d metals on a site, on interstitials and in Ge. On 98 measured levels DD-RSH-CAM was 16% of the gap off on average, which passed our mark. It missed on 3d metals on a site, on interstitials, in Ge, on single acceptors, on interstitial hydrogen and on 3d metals. The tests of the method as it's run here weren't blind: the calculation, and our rules for which values count, were refined after results on those cases had been seen, though nothing was fitted to them. In earlier blind tests against measurement, all three passed our mark on hydrogen and missed it on single donors, and r²SCAN passed it on 3d metals and missed it on single acceptors. A level in the gap is never negative, so the tally of signs says nothing here."], "members": [{"member": "YAl3N4 (Cm)", "note": "It rests on a trapped carrier's orbital in r²SCAN. In HSE06 and DD-RSH-CAM a state came from a start with a further trapped hole, which r²SCAN wasn't given. It was also given starting structures that our other runs suggested, which other members may have lacked.", "r²SCAN": 1.18, "HSE06": 1.06, "DD-RSH-CAM": 1.61}, {"member": "Y2O3 (Ia-3)", "note": "It is (+1/−1) in HSE06 and DD-RSH-CAM. It rests on a trapped carrier's orbital in r²SCAN.", "r²SCAN": 1.03, "HSE06": 0.85, "DD-RSH-CAM": 1.93}, {"member": "Y3Al5O12 (Ia-3d)", "note": "It is (+1/−1) in HSE06. It rests on a trapped carrier's orbital in r²SCAN.", "r²SCAN": 1.4, "HSE06": 0.87, "DD-RSH-CAM": 2.12}, {"member": "YOF (R-3m)", "note": "It is (+1/−1) in HSE06 and DD-RSH-CAM. It rests on a trapped carrier's orbital in r²SCAN.", "r²SCAN": 1.51, "HSE06": 1.31, "DD-RSH-CAM": 2.58}], "agreement": {"margin": 0.05, "all methods": {"on_each_member's_sign": {"agree": 4, "disagree": 0}, "on_each_pair's_order": {"agree": 3, "disagree": 2, "too_close_to_tell": 1}}, "HSE06 against r²SCAN": {"on_each_member's_sign": {"agree": 4, "disagree": 0}, "on_each_pair's_order": {"agree": 4, "disagree": 1, "too_close_to_tell": 1}, "mean_difference": -0.257, "mean_absolute_difference_as_percent_of_the_mean_size": 20.1, "mean_absolute_difference_in_changes_between_members_as_percent_of_their_mean_size": 75.3}, "DD-RSH-CAM against r²SCAN": {"on_each_member's_sign": {"agree": 4, "disagree": 0}, "on_each_pair's_order": {"agree": 5, "disagree": 1}, "mean_difference": 0.78, "mean_absolute_difference_as_percent_of_the_mean_size": 60.9, "mean_absolute_difference_in_changes_between_members_as_percent_of_their_mean_size": 126.5}}}, {"quantity": "formation energy from the elements at 0 K, with the Fermi level in mid-gap, in eV", "methods_and_checks": ["The guest comes from its element at 0 K, and any atom that it replaces returns to its own, so no compound limits their chemical potentials. The Fermi level is in the middle of HSE06's gap, and each method has its own lowest charge there. The elements have r²SCAN's structures and magnetic orders in each method, but for weak moments and moves worth under 0.05 eV, and any change that r²SCAN found in a larger supercell is added in each. Unless it's noted otherwise, the r²SCAN and rev-vdW-DF2 values are VASP's, shifted by our DFT code's difference from it on single points in r²SCAN. The HSE06 value comes from the same code and supercells as its levels, with no dispersion forces. The rev-vdW-DF2 value comes from single points in VASP on r²SCAN's structures and spins, at each charge within 0.5 eV of the lowest in r²SCAN. HSE06's and rev-vdW-DF2's formation energies haven't been checked against measurements."], "members": [{"member": "YAl3N4 (Cm)", "note": "HSE06's value rests on elemental Y, and a hybrid is poorly suited to a metal with partly filled d bands. In HSE06 and DD-RSH-CAM a state came from a start with a further trapped hole, which r²SCAN wasn't given. It was also given starting structures that our other runs suggested, which other members may have lacked.", "r²SCAN": 3.9, "HSE06": 3.97, "rev-vdW-DF2": 3.6}, {"member": "Y2O3 (Ia-3)", "note": "HSE06's value rests on elemental Y, and a hybrid is poorly suited to a metal with partly filled d bands.", "r²SCAN": 3.06, "HSE06": 3.17, "rev-vdW-DF2": 2.75}, {"member": "Y3Al5O12 (Ia-3d)", "note": "HSE06's value rests on elemental Y, and a hybrid is poorly suited to a metal with partly filled d bands.", "r²SCAN": 3.17, "HSE06": 3.25, "rev-vdW-DF2": 2.96}, {"member": "YOF (R-3m)", "note": "HSE06's value rests on elemental Y, and a hybrid is poorly suited to a metal with partly filled d bands.", "r²SCAN": 2.49, "HSE06": 2.62, "rev-vdW-DF2": 2.23}], "agreement": {"margin": 0.1, "all methods": {"on_each_member's_sign": {"agree": 4, "disagree": 0}, "on_each_pair's_order": {"agree": 5, "disagree": 0, "too_close_to_tell": 1}}, "HSE06 against r²SCAN": {"on_each_member's_sign": {"agree": 4, "disagree": 0}, "on_each_pair's_order": {"agree": 5, "disagree": 0, "too_close_to_tell": 1}, "mean_difference": 0.0975, "mean_absolute_difference_as_percent_of_the_mean_size": 3.1, "mean_absolute_difference_in_changes_between_members_as_percent_of_their_mean_size": 4.8}, "rev-vdW-DF2 against r²SCAN": {"on_each_member's_sign": {"agree": 4, "disagree": 0}, "on_each_pair's_order": {"agree": 6, "disagree": 0}, "mean_difference": -0.27, "mean_absolute_difference_as_percent_of_the_mean_size": 8.6, "mean_absolute_difference_in_changes_between_members_as_percent_of_their_mean_size": 7.8}}}]}